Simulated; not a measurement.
{"formula": "CaNiIn4", "space_group": "Cmcm", "property": "phonon-limited electrical resistivity", "method": {"name": "Harmonic phonons and their coupling to the electrons by linear response in r²SCAN, without spin–orbit coupling, and then the Boltzmann equation, whose result our own script scales to the converged plasma energy", "program": "dft", "known_error": "In our tests it gave 0.35 to 1.6 times the measured resistivities of 37 compounds, and typically 0.85 times."}, "notes": ["The mesh of phonons stands for a supercell 13 Å wide. The electrons' smearing of 0.4 eV, with which the phonons were calculated, can hide a weak charge-density wave. For the sums over the Fermi surface, the phonons and their coupling were interpolated onto a much denser mesh.", "The resistivity that is given without an axis is the inverse of the conductivity's mean over directions, the mean free path is a mean too, and the plasma energy a root mean square.", "The mean free path isn't scaled to the converged plasma energy, and its convergence with the mesh for the Fermi surface wasn't checked. With an eighth of the points on the mesh for the Fermi surface, the resistivity comes out within 1%, and the wire's differs by under 1%. The full mesh's density of states is within 3% of the converged one. The phonons' own mesh wasn't refined. At q = (0, 0, 0.5), q = (0, 1, 0), q = (0.5, 0.5, 0) and q = (0.5, 0.5, 0.5) in the reciprocal axes of the cell that is given, where a distortion would double the primitive cell, the phonons are merely interpolated, so an instability there could be missed.", "In our tests on 20 superconductors, λ in r²SCAN was typically 1.5 times the value inferred from experiment."], "structure": {"cell": {"a": 4.402, "b": 16.668, "c": 7.317}, "sites": [["Ca", "4c", 0, 0.3755, 0.25], ["Ni", "4c", 0, 0.7264, 0.25], ["In", "4a", 0, 0, 0], ["In", "4c", 0, 0.5728, 0.25], ["In", "8f", 0, 0.188, 0.0484]], "relaxed_in": "r²SCAN", "starting_structure": "a measured one from the Crystallography Open Database"}, "values": {"resistivity_300K_microohm_cm": 14, "resistivity_by_axis_300K_microohm_cm": {"a": 9.6, "b": 21, "c": 15}, "resistivity_rise_300K_percent_per_K": 0.35, "resistivity_77K_microohm_cm": 2.8, "resistivity_of_8nm_wire_along_best_of_three_axes_300K_microohm_cm": 23, "current_weighted_mean_free_path_300K_nm": 12, "drude_lifetime_300K_fs": 14, "electronic_thermal_conductivity_by_wiedemann_franz_300K_W_per_m_K": 53, "plasma_energy_eV": 5.1, "plasma_energy_by_axis_eV": {"a": 6.0, "b": 4.2, "c": 5.0}, "root_mean_square_fermi_speed_1e6_m_per_s": 0.82, "states_of_both_spins_at_fermi_level_per_eV_per_atom": 0.33, "electron_phonon_coupling_lambda": 0.31, "transport_electron_phonon_coupling": 0.31, "phonon_energy_below_which_half_of_the_transport_coupling_lies_meV": 11, "phonon_energy_below_which_half_of_the_resistivity_at_77K_lies_meV": 9.6}, "ground_state": {"method": "r²SCAN", "program": "dft", "energy_above_hull_meV_per_atom": 14, "magnetic_order": "none"}, "notes_on_the_results": {"notes": ["In μΩ cm, the resistivity is 1207 times the transport coupling, λ_tr, over the square of the plasma energy in eV, times 0.98 for how fully 300 K excites the phonons, and times 0.99 for the rest: the current favours the states that scatter least, and the bands change within kT of the Fermi level. The rise with temperature and the value at 77 K are by Ziman's formula, which at 77 K lay 10 to 80% above the full Boltzmann equation in our tests.", "The wire is a square one along a, the best of three directions at right angles, whose walls scatter every electron diffusely. Wires in other directions may differ: in our two tests on cubic metals, they gave up to 7% more in NiAl, and about twice as much in ReO₃."]}, "run_times": {"this_property": ["r²SCAN single point (12 atoms, 40 k-points): 14 s on 4 vCPUs (AMD EPYC).", "r²SCAN single point (12 atoms, 360 k-points): 16 s on 16 vCPUs (AMD EPYC).", "r²SCAN relaxation (12 atoms, 160 k-points, 4 steps): 11 s on 16 vCPUs (AMD EPYC).", "r²SCAN DFPT electron–phonon coupling with its ground state, Boltzmann resistivity and Eliashberg equations (12 atoms, 162 k-points, 6-point q-mesh, 3,072-point fine k- and q-mesh): 84 min on 60 vCPUs (Intel Xeon).", "Together these used 84 vCPU-hours."]}}